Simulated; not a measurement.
{"formula": "BaSn2S5", "space_group": "Pccn", "property": "relaxed structure and ground state", "method": {"name": "r²SCAN", "program": "ABINIT 10.8.3", "in_general": "The crystal is relaxed with density functional theory in ABINIT, a plane-wave PAW code, using r²SCAN, a meta-GGA functional, with spin. DFT starts from a learned potential's guess (PET-MAD or PET-OMat) where that lies near the starting structure, and from the starting structure too where the guess goes far. A few collinear magnetic orders are tried wherever a moment survives, and the relaxation keeps the starting symmetry unless such an order lowers it. All this is at 0 K, for perfectly ordered crystals, without zero-point energy, spin–orbit coupling, a Hubbard U or long-range dispersion forces. ABINIT's PAW files are the JTH set, which was made with PBE."}, "structure": {"cell": {"a": 6.712, "b": 10.766, "c": 11.604}, "sites": [["Ba", "4c", 0.25, 0.25, 0.1995], ["Sn", "8e", 0.2464, 0.5593, 0.4732], ["S", "4d", 0.25, 0.75, 0.3494], ["S", "8e", 0.0493, 0.5276, 0.6474], ["S", "8e", 0.0705, 0.1335, 0.4355]], "relaxed_in": "r²SCAN", "starting_structure": "a measured one from the Crystallography Open Database", "before_relaxation": {"space_group": "Pccn", "cell": {"a": 6.674, "b": 10.607, "c": 11.394}, "sites": [["Ba", "4c", 0.25, 0.25, 0.198], ["Sn", "8e", 0.2465, 0.5596, 0.4728], ["S", "4d", 0.25, 0.75, 0.3455], ["S", "8e", 0.0501, 0.5292, 0.6492], ["S", "8e", 0.0702, 0.1349, 0.4349]]}}, "values": {"volume_Å3_per_atom": 26.2, "density_g_per_cm3": 4.24, "formation_energy_eV_per_atom": -1.016, "band_gap_eV": 1.97, "least_direct_gap_eV": 2.05, "magnetic_order": "none"}, "measured": ["Measured at an unlisted temperature: a = 6.674 Å, b = 10.607 Å and c = 11.394 Å (Luo et al., Inorganic Chemistry, 2012; COD 4331672). The relaxed volume is 4.0% larger. In the measured cell, the relaxed fractional coordinates put every atom within 0.05 Å of its measured place."], "notes_on_the_results": {"notes": ["Relaxed BaSn₂S₅: space group Pccn, 32 atoms in the primitive cell, 26.20 Å³ per atom, 4.24 g/cm³", "Neighbours: Ba has 10 S at 3.24 to 3.59 Å. Sn has 5 S at 2.44 to 2.60 Å [SnS₅ trigonal bipyramid]. S1 has 2 Sn at 2.51 Å (110° apart) and 2 Ba at 3.40 Å. S2 has 2 Sn at 2.44 and 2.60 Å (91° apart) and 2 Ba at 3.33 and 3.59 Å. S3 has 2 Sn at 2.45 and 2.55 Å (95° apart) and 2 Ba at 3.24 and 3.52 Å. The shortest Sn–Sn distance is 3.60 Å.", "Formation energy: −1.016 eV per atom, from bcc Ba (space group Im-3m), grey Sn (space group Fd-3m) and orthorhombic S₈ (space group Fddd).", "Magnetism: no moments survive from a start with parallel spins.", "Band gap (r²SCAN): 1.97 eV, indirect, from a point near k = (0, 0, 0.39) to Γ. At their nearest, the two edges' k-points lie 0.21 Å⁻¹ apart. The least direct gap is 2.05 eV, at Γ. Here k is in the reciprocal axes of the conventional cell."]}, "run_times": {"this_calculation": ["The learned potential PET-MAD, first guess at the structure, which DFT may not use (32 atoms): 12 s on 4 vCPUs (AMD EPYC).", "ABINIT, r²SCAN single point, 2 runs (32 atoms): 12 min (24 k-points) and 12 min (8 k-points, spin-polarised, light settings) on 16 vCPUs.", "The learned potential PET-OMat, finite-difference Hessian to precondition DFT's relaxation (32 atoms): 22 s on 4 vCPUs (AMD EPYC).", "ABINIT, r²SCAN relaxation (32 atoms, 8 k-points, 3 steps): 28 min on 16 vCPUs (AMD EPYC).", "ABINIT, r²SCAN single point with band energies (32 atoms, 12 k-points, bands at 81 k-points): 41 min on 16 vCPUs (Intel Xeon).", "Together these used 25 vCPU-hours."]}}